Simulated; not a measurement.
{"formula": "CeB4", "space_group": "P4/mbm", "property": "relaxed structure and ground state", "method": {"name": "PBEsol", "program": "dft", "in_general": "The crystal is relaxed with density functional theory in a plane-wave PAW code, using PBEsol, a GGA functional, with spin. DFT starts from a learned potential's guess (PET-MAD or PET-OMat) where that lies near the starting structure, and from the starting structure too where the guess goes far. A few collinear magnetic orders are tried wherever a moment survives, and the relaxation keeps the starting symmetry unless such an order lowers it. All this is at 0 K, for perfectly ordered crystals, without zero-point energy, spin–orbit coupling, a Hubbard U or long-range dispersion forces."}, "notes": ["Ce's 4f electrons are in the valence. Functionals often place such levels poorly, and we haven't tested PBEsol on them."], "structure": {"cell": {"a": 7.128, "c": 4.042}, "sites": [["Ce", "4g", 0.1872, 0.6872, 0], ["B", "4e", 0, 0, 0.202], ["B", "4h", 0.4122, 0.9122, 0.5], ["B", "8j", 0.0387, 0.1764, 0.5]], "relaxed_in": "PBEsol", "starting_structure": "a measured one from the Crystallography Open Database", "before_relaxation": {"space_group": "P4/mbm", "cell": {"a": 7.203, "c": 4.101}, "sites": [["Ce", "4g", 0.1855, 0.6855, 0], ["B", "4e", 0, 0, 0.202], ["B", "4h", 0.412, 0.912, 0.5], ["B", "8j", 0.0388, 0.1745, 0.5]]}}, "values": {"volume_Å3_per_atom": 10.27, "density_g_per_cm3": 5.93, "formation_energy_eV_per_atom": -0.631, "band_gap_eV": 0.0, "magnetic_order": "none"}, "measured": ["Measured at an unlisted temperature: a = 7.203 Å and c = 4.101 Å (Zeitschrift für Naturforschung B 62, 896, 2007; COD 7209492). The relaxed volume is 3.5% smaller. In the measured cell, the relaxed fractional coordinates put every atom within 0.02 Å of its measured place."], "notes_on_the_results": {"notes": ["Relaxed CeB₄: space group P4/mbm, 20 atoms in the primitive cell, 10.27 Å³ per atom, 5.93 g/cm³", "Neighbours: Ce has 18 B at 2.72 to 3.04 Å and 5 Ce (4 at 3.67 and 1 at 3.77 Å). B1 has 5 B (1 at 1.63 and 4 at 1.76 Å) and 4 Ce at 2.72 Å. B2 has 3 B (2 at 1.72 and 1 at 1.77 Å) and 6 Ce (4 at 2.90 and 2 at 3.04 Å). B3 has 5 B (1 at 1.72, 2 at 1.76 and 2 at 1.82 Å) and 4 Ce (2 at 2.76 and 2 at 2.81 Å).", "Formation energy: −0.631 eV per atom, from fcc Ce (space group Fm-3m) and α-rhombohedral B (space group R-3m).", "Magnetism: no moments. No lower state came from starting with parallel or opposed spins. The first, coarse run had moments, which died in the relaxation.", "Band gap (PBEsol): none, so it is a metal. The density of states at the Fermi level, averaged over about 0.1 eV, is 0.62 per eV per atom."]}, "run_times": {"this_calculation": ["PBEsol single point, 8 runs (20 atoms): from 4 s (160 k-points, light settings) to 75 s (160 k-points, spin-polarised, light settings) on 4 vCPUs (AMD EPYC), summing to 3.2 min.", "PBEsol single point, 3 runs (40 atoms, 96 k-points, spin-polarised, light settings): 10 to 20 s each on 16 vCPUs (AMD EPYC), summing to 43 s.", "PBEsol relaxation, 2 runs (20 atoms, 180 k-points, spin-polarised, 7 steps): 30 to 40 s each on 16 vCPUs (AMD EPYC).", "PBEsol single point with band energies (20 atoms, 216 k-points, bands at 128 k-points): 8 s on 16 vCPUs (AMD EPYC).", "Together these used 45 vCPU-minutes."]}}